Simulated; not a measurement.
{"title": "Selective deposition: binding and first reactions of Mo(C₆H₆)₂ [bis(benzene)molybdenum] on TiN(111), with a full layer of O in the places of the next N, and H on one O in three", "notation": "A star marks what is bound to the surface. ·H marks a molecule or ligand that has taken up a hydrogen. C₆H₆ is benzene.", "series": [{"series": "Selective deposition: Mo(C₆H₆)₂ [bis(benzene)molybdenum] on each surface", "what_changes": "the surface"}, {"series": "Selective deposition: each precursor on TiN(111), with a full layer of O in the places of the next N, and H on one O in three", "what_changes": "the precursor"}], "method": {"slab": "The slab was cut from the bulk crystal, with 7 atomic layers, of which 4 are Ti. The lowest 3 are held at the bulk's places. A held layer of O covers its back. For this record DFT relaxed all but the 48 held atoms of the slab's 112 (Ti₄₈N₃₆H₄O₂₄), in a periodic cell of 10.35 by 10.35 Å at 120° (0.93 nm²) that is 30 Å high.", "dft": "Plane-wave PAW DFT, with a cutoff of 540 eV (around which the plane waves fade out), a 3×3 mesh of k-points shifted from Γ by 0.5 and 0.5 of a step, Gaussian smearing of 0.2 eV and a dipole correction. Each gas is one molecule in a box, at the same cutoff. Structures were converged on r²SCAN+rVV10's own forces, to 0.03 eV/Å unless a doubt says otherwise, by our optimiser, in which a learned potential only chooses the next point. Each energy is then a single point with a search for lower electronic states, magnetic ones included. The values in optB88-vdW, rev-vdW-DF2 and RPBE are such single points on r²SCAN+rVV10's structures, and not those methods' own minima or saddles. RPBE has no dispersion term, so can put a state that dispersion binds, as it does a large adsorbed molecule, far too high.", "search_for_poses": "Poses of the whole molecule were proposed by the learned potential PET-MAD-S 1.6.0 and another learned potential, from 240 starts and by brief heating. DFT relaxed 7 of the lowest. The bound state is the lowest that stayed whole, of those and of the reactions' own starts, and a lower one may exist.", "search_for_reactions": "The sorts of reaction were chosen by rule, from the molecule's groups and the face's sites. Each was searched with the potential PET-MAD (PET-MAD-S 1.6, learned from r²SCAN without spin), with D3(BJ) added, from many docked starts at a few sites of each kind and from the lowest poses, by climbing from half-made bonds and by driving them. DFT followed the likeliest paths of the likeliest sorts, going by their tops and by how firmly their products are held. A product is its own path's, and a lower one may lie at another site. A saddle has a negative curvature in DFT, and was followed down on both sides. No barrier was searched for between the gas, the bound state and a path's own start. A lower path, or another reaction altogether, may exist.", "warnings": "The optimiser's points go through the program's interface for dynamics, which can warn of a trajectory's energy whenever the search jumps to an unrelated structure. A real change of electronic state at a given structure shows against its single point, and is then listed as a doubt.", "states": "All of these are r²SCAN+rVV10's, unless a key names another method. An atom's number is its place in the cell, and a bonded neighbour is any atom within about 1.3 times the sum of the covalent radii, which at a saddle can be a mere contact. Energies count from the surface before the step, with any arriving gas far away. An imaginary wavenumber is from DFT's curvature along a direction that the optimiser's model gave, so its size is a lower limit. Atoms' moments are Hirshfeld's. Where a molecule has no bound empty level, its LUMO is a state of its box. A d band's centre is taken from 10 eV below the Fermi level to 5 eV above. The dipole is the whole cell's, and is positive where its positive end is on top. Lists of vibrations hold the other atoms still, and so can give a smaller imaginary one. Positions are those of the molecule and the atoms that hold it, with the vacuum along +z."}, "known_errors": ["This method's transition states missed our check against measurements: r²SCAN+rVV10 put 18 of 19, mostly of small molecules on silicon and metals, lower against the gas than experiments do, and was off by 0.38 eV on average (76% of their mean size, or 3.7 decades in a rate at 250 °C), and rev-vdW-DF2 by 0.30 eV (59%). A second check judged r²SCAN+rVV10's mean errors by pass marks that we fixed beforehand. Its measurements are mostly of small molecules, and its desorptions mostly of weakly bound ones, near 200 K. The 55 free-energy barriers to desorption from metals were 22% off, mostly too high, which passes, but is no better than guessing one value for all (rev-vdW-DF2 was 30% off, mostly too low, and misses). Without Au and Ag r²SCAN+rVV10's error is 32%, which would miss. The 31 on bare oxides and graphite were 18% off, which passes (rev-vdW-DF2 was 29% off, and misses). The 20 prefactors of desorption were 1.5 decades off, mostly too high, which only just passes, but is no better than guessing one value for all. The 16 free-energy barriers to a first reaction on metals were 26% off, mostly too low, which misses (rev-vdW-DF2 was 26% off, mostly too low, and misses). The 14 free-energy barriers to a layer's decomposition on metals were 51% off, mostly too high, which misses, and is no better than guessing one value for all (rev-vdW-DF2 was 50% off, and misses). The worst was four times too high, in a perfect layer that left its fragments no free site, and 3 more layers gave no value. The 10 chances that a precursor reacts at a collision were 4.2 decades off, too high in 8, which misses, and is no better than guessing one value for all (rev-vdW-DF2 was 4.0 decades off, too high in 8, and misses). About half of those references are our estimates from the dose that saturates a face, whereas the calculation is for its best site. The 12 chances that H₂ or CH₄ reacts at a collision with a metal were 1.6 decades off, too high in 12, which passes (rev-vdW-DF2 was 1.0 decades off, too high in 10, and passes). The 43 full layers' densities were 27% off, which misses. On metals the outcome was right for 42 of 43 molecules that react on heating, and 18 of 27 that leave whole, which misses. Another 5 of its slowest cases hadn't ended. No rate was checked for a precursor of Mo, Ru or Hf, on a native oxide, or for any precursor on a layer.", "In r²SCAN+rVV10, 39 bound states moved by 0.02 eV on average (1% of the binding), and by 0.2 eV at most. The tops of 34 fastest reactions moved by 0.11 eV (11% of the barrier): four were lower by 0.1 to 0.5 eV, and three were higher, the worst by 0.8 and 1.2 eV. Once a slower reaction's top fell by 0.5 eV, which made it the fastest. Both searches share their potentials and their rules for sites, so they can miss the same path.", "Outside the rates, energies are electronic ones, extrapolated to no smearing, with no zero-point, thermal or entropy terms and no spin–orbit coupling. They hold for this slab and coverage, and the slab's size wasn't varied for this case.", "The face is one ideal slab, without steps, defects or impurities other than any that its description names, and it carries one such molecule in each cell.", "These are calculated steps on ideal slabs, and no forecast of whether or where a film grows, even where the methods agree. A rule that we built on such steps called 22 of 50 published cases of selective deposition rightly (44%), where always saying “no selectivity” gets 25.", "Our oxidised TiN ends in a closed, ordered layer, in which each O is bonded to three Ti, with no terminal OH or open Ti. In r²SCAN+rVV10 at 250 °C, eight inhibitors reacted 3 to 26 decades more slowly on it than on our amorphous TiO₂, so a real, disordered oxide on TiN may be far more reactive."], "doubts": ["The full, ordered layer is an idealised ending.", "Some of these results are doubtful; see the notes after them."], "binding": {"value": {"quantity": "adsorption energy, which is negative where it binds. With its sign turned it's the barrier to desorption, if none lies in the way of adsorption", "eV": {"r²SCAN+rVV10": -1.01, "optB88-vdW": -1.11, "rev-vdW-DF2": -0.89, "RPBE": 0.12}, "agreement": "The slab's 3 methods with dispersion agree on the sign, and span 0.22 eV, or 22% of r²SCAN+rVV10's value. RPBE, without dispersion, has the opposite sign to r²SCAN+rVV10."}, "relaxed_poses_above_the_lowest_in_r²SCAN+rVV10_eV": "0.00, 0.00, 0.13, 0.15, 0.34, 0.34, 1.35. These are the relaxations' own energies, before any search for a lower magnetic state.", "held_by": "no bond or hydrogen bond, going by distances", "shortest_distances_Å": {"its Mo to the face's H": 2.94}, "states": {"the surface alone": {"bonded_neighbours_Å": {"Ti73": "O99 1.97, O98 1.97, O85 2.13, N70 2.03, N72 2.12, N61 2.12", "H86": "O85 0.96"}, "bader_charges_e": {"Ti73": 1.99, "H86": 0.61}, "work_function_eV": 3.53, "d_band_centres_from_the_fermi_level_eV": {"Ti73": 0.62}, "dipole_e_Å": 1.23}, "the free molecule": {"bonded_neighbours_Å": {"Mo113": "12 C at 2.28 to 2.28", "H122": "C116 1.08"}, "bader_charges_e": {"Mo113": 1.01, "H122": 0.03}, "homo_lumo_gap_eV": {"r²SCAN+rVV10": 1.88}}, "the bound molecule": {"bonded_neighbours_Å": {"Ti73": "O99 1.98, O98 1.98, O85 2.13, N70 2.04, N72 2.11, N61 2.11", "H86": "O85 0.98", "Mo113": "12 C at 2.27 to 2.30", "H122": "C116 1.08"}, "bader_charges_e": {"Ti73": 1.98, "H86": 0.6, "Mo113": 1.04, "H122": 0.09, "sum over the atoms from the gas": 0.17}, "work_function_eV": 2.84, "dipole_e_Å": 1.58}}, "vibrations": {"method": "r²SCAN+rVV10, harmonic, with imaginary wavenumbers written as negative", "moving_atoms": "C12H12Mo", "zero_point_energy_less_the_reactants_eV": 0.04, "wavenumbers_per_cm": [3176, 3175, 3170, 3169, 3167, 3166, 3161, 3160, 3157, 3156, 3151, 3150, 1529, 1528, 1480, 1479, 1458, 1456, 1455, 1454, 1412, 1394, 1350, 1349, 1169, 1160, 1157, 1153, 1139, 1138, 1030, 1025, 1019, 1014, 1011, 1007, 982, 980, 967, 951, 936, 920, 891, 890, 876, 871, 849, 845, 802, 798, 645, 637, 635, 634, 607, 604, 468, 464, 428, 427, 366, 365, 361, 349, 348, 282, 128, 119, 71, 68, 59, 54, 30, 25, 19]}, "positions_Å": "N61 -3.44 8.95 13.06; N70 -6.05 7.47 13.07; N72 -3.44 5.98 13.06; Ti73 -4.38 7.47 14.24; O85 -2.59 7.46 15.39; H86 -2.60 7.45 16.37; O98 -5.18 5.97 15.27; O99 -5.18 8.96 15.26; Mo113 -2.59 7.48 19.31; C114 -4.42 7.76 20.61; C115 -4.84 7.15 19.40; C116 -4.56 7.77 18.16; C117 -3.85 8.99 18.13; C118 -3.42 9.60 19.33; C119 -3.71 8.98 20.57; H120 -4.63 7.28 21.56; H121 -5.37 6.20 19.42; H122 -4.88 7.30 17.24; H123 -3.62 9.46 17.18; H124 -2.86 10.53 19.30; H125 -3.37 9.44 21.50; C126 -0.72 7.26 20.57; C127 -1.42 6.03 20.61; C128 -1.74 5.36 19.40; C129 -1.35 5.91 18.16; C130 -0.64 7.14 18.12; C131 -0.33 7.82 19.33; H132 -0.49 7.78 21.49; H133 -1.73 5.61 21.56; H134 -2.29 4.43 19.43; H135 -1.59 5.40 17.24; H136 -0.35 7.57 17.17; H137 0.19 8.76 19.30"}, "reactions": [{"sort": "loss of its C₆H₆ to the gas", "equation": "Mo(C₆H₆)₂ → Mo(C₆H₆)* + C₆H₆", "reacting_bonds": {"where_the_path's_search_began": "at an O atom bonded to three Ti", "bonds_to_form": ["Mo113–O95"], "bonds_to_break": ["Mo113–C114", "Mo113–C115", "Mo113–C116", "Mo113–C117", "Mo113–C118", "Mo113–C119"]}, "outcome": "4 saddles were found on the path.", "doubts": ["Some of these results are doubtful; see the notes after them."], "values": [{"quantity": "barrier, from the bound molecule to the highest saddle", "eV": {"r²SCAN+rVV10": 1.78, "optB88-vdW": 1.67, "rev-vdW-DF2": 1.74, "RPBE": 2.15}, "agreement": "The slab's 3 methods with dispersion span 0.11 eV, or 6% of r²SCAN+rVV10's value."}, {"quantity": "energy of the highest saddle, from the reactants apart", "eV": {"r²SCAN+rVV10": 0.76, "optB88-vdW": 0.56, "rev-vdW-DF2": 0.85, "RPBE": 2.28}, "agreement": "The slab's 3 methods with dispersion agree on the sign, and span 0.29 eV, or 38% of r²SCAN+rVV10's value. RPBE, without dispersion, has the same sign as r²SCAN+rVV10."}, {"quantity": "reaction energy with all the products on the surface, from the reactants apart", "eV": {"r²SCAN+rVV10": -0.33, "optB88-vdW": -0.62, "rev-vdW-DF2": -0.26, "RPBE": 1.11}, "agreement": "The slab's 3 methods with dispersion agree on the sign, and span 0.36 eV, or 109% of r²SCAN+rVV10's value. RPBE, without dispersion, has the opposite sign to r²SCAN+rVV10."}, {"quantity": "reaction energy with the by-product in the gas, from the reactants apart", "eV": {"r²SCAN+rVV10": 0.16, "optB88-vdW": -0.03, "rev-vdW-DF2": 0.16, "RPBE": 0.73}, "agreement": "The slab's 3 methods with dispersion lie on both sides of zero, and span 0.19 eV, or 119% of r²SCAN+rVV10's value. RPBE, without dispersion, has the same sign as r²SCAN+rVV10."}, {"quantity": "desorption energy of the by-product, which includes the surface's relaxation afterwards, with no barrier searched for", "eV": {"r²SCAN+rVV10": 0.49, "optB88-vdW": 0.59, "rev-vdW-DF2": 0.42, "RPBE": -0.38}, "agreement": "The slab's 3 methods with dispersion agree on the sign, and span 0.17 eV, or 35% of r²SCAN+rVV10's value. RPBE, without dispersion, has the opposite sign to r²SCAN+rVV10."}], "states": [{"state": "the path's start", "is": "a minimum", "energy_eV": -0.88, "lengths_Å": {"Mo113–O95": 4.52, "Mo113–C114": 2.27, "Mo113–C115": 2.29, "Mo113–C116": 2.31, "Mo113–C117": 2.3, "Mo113–C118": 2.27, "Mo113–C119": 2.26}, "bonded_neighbours_Å": {"O95": "Ti83 1.97, Ti80 1.97, Ti75 1.97", "Mo113": "12 C at 2.26 to 2.31", "C114": "H120 1.08, C115 1.42, C119 1.42, Mo113 2.27", "C115": "H121 1.08, C114 1.42, C116 1.42, Mo113 2.29", "C116": "H122 1.08, C117 1.42, C115 1.42, Mo113 2.31", "C117": "H123 1.08, C118 1.42, C116 1.42, Mo113 2.30", "C118": "H124 1.08, C117 1.42, C119 1.42, Mo113 2.27", "C119": "H125 1.08, C114 1.42, C118 1.42, Mo113 2.26"}, "bader_charges_e": {"O95": -1.24, "Mo113": 1.06, "C114": -0.12, "C115": -0.12, "C116": -0.14, "C117": -0.12, "C118": -0.12, "C119": -0.12, "sum over the atoms from the gas": 0.17}, "work_function_eV": 2.83, "dipole_e_Å": 1.59}, {"state": "saddle 1", "is": "a saddle", "energy_eV": 0.76, "lengths_Å": {"Mo113–O95": 3.62, "Mo113–C114": 2.88, "Mo113–C115": 2.38, "Mo113–C116": 2.27, "Mo113–C117": 2.29, "Mo113–C118": 2.41, "Mo113–C119": 2.89}, "angles_deg": {"C114–Mo113–O95": 114, "C115–Mo113–O95": 93, "C116–Mo113–O95": 60, "C117–Mo113–O95": 57, "C118–Mo113–O95": 89, "C119–Mo113–O95": 112}, "imaginary_wavenumber_per_cm": 163, "bonded_neighbours_Å": {"O95": "Ti83 1.97, Ti75 1.98, Ti80 1.98", "Mo113": "10 C at 2.18 to 2.41", "C114": "H120 1.08, C119 1.36, C115 1.45", "C115": "H121 1.08, C116 1.42, C114 1.45, Mo113 2.38", "C116": "H122 1.08, C117 1.42, C115 1.42, Mo113 2.27", "C117": "H123 1.08, C118 1.42, C116 1.42, Mo113 2.29", "C118": "H124 1.08, C117 1.42, C119 1.45, Mo113 2.41", "C119": "H125 1.08, C114 1.36, C118 1.45"}, "bader_charges_e": {"O95": -1.24, "Mo113": 1.15, "C114": -0.02, "C115": -0.15, "C116": -0.18, "C117": -0.17, "C118": -0.15, "C119": -0.03}, "work_function_eV": 3.09, "dipole_e_Å": 1.45}, {"state": "intermediate 1", "is": "a minimum", "energy_eV": 0.65, "lengths_Å": {"Mo113–O95": 3.24, "Mo113–C114": 3.08, "Mo113–C115": 2.37, "Mo113–C116": 2.24, "Mo113–C117": 2.24, "Mo113–C118": 2.38, "Mo113–C119": 3.09}}, {"state": "saddle 2", "is": "a saddle", "energy_eV": 0.74, "lengths_Å": {"Mo113–O95": 3.17, "Mo113–C114": 3.28, "Mo113–C115": 2.78, "Mo113–C116": 2.43, "Mo113–C117": 2.19, "Mo113–C118": 2.35, "Mo113–C119": 3.12}, "angles_deg": {"C114–Mo113–O95": 115, "C115–Mo113–O95": 95, "C116–Mo113–O95": 67, "C117–Mo113–O95": 67, "C118–Mo113–O95": 101, "C119–Mo113–O95": 118}, "imaginary_wavenumber_per_cm": 126, "bonded_neighbours_Å": {"O95": "Ti83 1.98, Ti75 1.99, Ti80 2.01", "Mo113": "9 C at 2.18 to 2.43", "C114": "H120 1.08, C119 1.36, C115 1.45", "C115": "H121 1.08, C116 1.38, C114 1.45", "C116": "H122 1.09, C115 1.38, C117 1.42, Mo113 2.43", "C117": "H123 1.08, C116 1.42, C118 1.44, Mo113 2.19", "C118": "H124 1.08, C117 1.44, C119 1.45, Mo113 2.35", "C119": "H125 1.08, C114 1.36, C118 1.45"}, "bader_charges_e": {"O95": -1.26, "Mo113": 1.14, "C114": -0.02, "C115": -0.07, "C116": -0.15, "C117": -0.23, "C118": -0.14, "C119": -0.01}, "work_function_eV": 3.6, "dipole_e_Å": 1.19}, {"state": "intermediate 2", "is": "a minimum", "energy_eV": 0.55, "lengths_Å": {"Mo113–O95": 3.02, "Mo113–C114": 3.68, "Mo113–C115": 3.38, "Mo113–C116": 2.64, "Mo113–C117": 2.12, "Mo113–C118": 2.39, "Mo113–C119": 3.26}}, {"state": "saddle 3", "is": "a saddle", "energy_eV": 0.7, "lengths_Å": {"Mo113–O95": 2.42, "Mo113–C114": 3.91, "Mo113–C115": 3.49, "Mo113–C116": 2.64, "Mo113–C117": 2.28, "Mo113–C118": 2.79, "Mo113–C119": 3.59}, "angles_deg": {"C114–Mo113–O95": 117, "C115–Mo113–O95": 101, "C116–Mo113–O95": 80, "C117–Mo113–O95": 78, "C118–Mo113–O95": 104, "C119–Mo113–O95": 120}, "imaginary_wavenumber_per_cm": 103, "bonded_neighbours_Å": {"O95": "Ti83 2.04, Ti75 2.05, Ti80 2.10, Mo113 2.42", "Mo113": "8 C at 2.19 to 2.64, O95 2.42", "C114": "H120 1.08, C119 1.39, C115 1.39", "C115": "H121 1.08, C114 1.39, C116 1.39", "C116": "H122 1.09, C115 1.39, C117 1.42, Mo113 2.64", "C117": "H123 1.08, C118 1.41, C116 1.42, Mo113 2.28", "C118": "H124 1.08, C119 1.39, C117 1.41", "C119": "H125 1.08, C114 1.39, C118 1.39"}, "bader_charges_e": {"O95": -1.31, "Mo113": 1.16, "C114": -0.02, "C115": 0.0, "C116": -0.12, "C117": -0.22, "C118": -0.05, "C119": -0.01}, "moments_muB": {"cell": 0.35, "O95": 0.01, "Mo113": 0.34, "C114": 0.0, "C115": 0.0, "C116": 0.0, "C117": 0.01, "C118": 0.0, "C119": 0.01}, "work_function_eV": 3.3, "dipole_e_Å": 1.35}, {"state": "intermediate 3", "is": "a minimum", "energy_eV": 0.24, "lengths_Å": {"Mo113–O95": 2.1, "Mo113–C114": 4.32, "Mo113–C115": 3.54, "Mo113–C116": 2.48, "Mo113–C117": 2.46, "Mo113–C118": 3.52, "Mo113–C119": 4.32}}, {"state": "saddle 4", "is": "a saddle", "energy_eV": 0.44, "lengths_Å": {"Mo113–O95": 2.0, "Mo113–C114": 5.39, "Mo113–C115": 4.61, "Mo113–C116": 3.39, "Mo113–C117": 3.1, "Mo113–C118": 4.18, "Mo113–C119": 5.22}, "angles_deg": {"C114–Mo113–O95": 103, "C115–Mo113–O95": 99, "C116–Mo113–O95": 89, "C117–Mo113–O95": 84, "C118–Mo113–O95": 93, "C119–Mo113–O95": 101}, "imaginary_wavenumber_per_cm": 36, "bonded_neighbours_Å": {"O95": "Mo113 2.00, Ti83 2.10, Ti80 2.11, Ti75 2.11", "Mo113": "O95 2.00, C131 2.18, C129 2.19, C130 2.20, C126 2.20, C128 2.22, C127 2.24", "C114": "H120 1.08, C115 1.39, C119 1.39", "C115": "H121 1.08, C114 1.39, C116 1.39", "C116": "H122 1.09, C115 1.39, C117 1.40", "C117": "H123 1.09, C118 1.39, C116 1.40", "C118": "H124 1.08, C119 1.39, C117 1.39", "C119": "H125 1.08, C118 1.39, C114 1.39"}, "bader_charges_e": {"O95": -1.35, "Mo113": 1.27, "C114": -0.01, "C115": -0.01, "C116": -0.06, "C117": -0.07, "C118": 0.0, "C119": -0.01}, "moments_muB": {"cell": 0.63, "O95": 0.03, "Mo113": 0.68, "C114": 0.0, "C115": 0.0, "C116": 0.0, "C117": 0.0, "C118": 0.0, "C119": 0.0}, "work_function_eV": 2.99, "dipole_e_Å": 1.5}, {"state": "the path's end", "is": "a minimum", "energy_eV": -0.33, "lengths_Å": {"Mo113–O95": 2.22, "Mo113–C114": 6.22, "Mo113–C115": 5.52, "Mo113–C116": 5.04, "Mo113–C117": 4.6, "Mo113–C118": 5.69, "Mo113–C119": 5.51}, "bonded_neighbours_Å": {"O95": "Ti80 2.02, Ti83 2.04, Ti75 2.04, Mo113 2.22", "Mo113": "O99 2.13, O95 2.22, C126 2.18, C129 2.19, C131 2.19, C127 2.20, C130 2.20, C128 2.25", "C114": "H120 1.08, C115 1.39, C119 1.39", "C115": "H121 1.08, C114 1.39, C116 1.39", "C116": "H122 1.09, C115 1.39, C117 1.39", "C117": "H123 1.09, C118 1.39, C116 1.39", "C118": "H124 1.08, C119 1.39, C117 1.39", "C119": "H125 1.08, C118 1.39, C114 1.39"}, "bader_charges_e": {"O95": -1.3, "Mo113": 1.33, "C114": -0.01, "C115": -0.01, "C116": -0.03, "C117": -0.07, "C118": -0.01, "C119": -0.01}, "work_function_eV": 3.68, "dipole_e_Å": 1.15, "other_bonds_since_the_reactants": "O99–Mo113 formed"}, {"state": "the surface after the step", "is": "a minimum", "lengths_Å": {"Mo113–O95": 2.17}, "bonded_neighbours_Å": {"O95": "Ti80 2.01, Ti75 2.03, Ti83 2.03, Mo113 2.17", "Mo113": "O99 2.16, O95 2.17, O93 2.55, C127 2.19, C129 2.19, C126 2.19, C131 2.19, C130 2.22, C128 2.23"}, "bader_charges_e": {"O95": -1.29, "Mo113": 1.34}, "work_function_eV": 3.77, "dipole_e_Å": 1.11, "other_bonds_since_the_reactants": "O93–Mo113 and O99–Mo113 formed"}, {"state": "the leaving gas", "is": "a molecule of C₆H₆", "bonded_neighbours_Å": {"C114": "H120 1.08, C119 1.39, C115 1.39", "C115": "H121 1.08, C114 1.39, C116 1.39", "C116": "H122 1.08, C117 1.39, C115 1.39", "C117": "H123 1.08, C118 1.39, C116 1.39", "C118": "H124 1.08, C117 1.39, C119 1.39", "C119": "H125 1.08, C114 1.39, C118 1.39"}, "bader_charges_e": {"C114": -0.01, "C115": -0.01, "C116": -0.01, "C117": -0.01, "C118": -0.01, "C119": -0.01}, "homo_lumo_gap_eV": {"r²SCAN+rVV10": 5.53}}], "vibrations_at_its_top": {"method": "r²SCAN+rVV10, harmonic, with imaginary wavenumbers written as negative", "moving_atoms": "C12H12Mo", "zero_point_energy_less_the_reactants_eV": -0.03, "wavenumbers_per_cm": [3196, 3194, 3188, 3182, 3175, 3172, 3170, 3167, 3167, 3159, 3153, 3148, 1575, 1487, 1482, 1465, 1453, 1441, 1437, 1434, 1419, 1356, 1346, 1333, 1171, 1157, 1149, 1145, 1136, 1134, 1025, 1021, 1016, 1004, 998, 981, 973, 957, 955, 930, 907, 897, 879, 859, 837, 825, 809, 800, 796, 720, 632, 617, 611, 598, 596, 581, 474, 434, 431, 416, 399, 356, 342, 239, 221, 149, 99, 82, 64, 61, 54, 29, 20, 9, -227]}, "positions_Å": {"saddle 1": "Ti75 8.55 2.98 14.24; Ti80 6.07 1.43 14.23; Ti83 8.66 0.07 14.24; O95 7.76 1.48 15.26; Mo113 8.49 0.74 18.73; C114 6.34 1.37 20.54; C115 6.19 0.61 19.32; C116 6.38 1.30 18.09; C117 7.16 2.49 18.09; C118 7.71 2.95 19.31; C119 7.09 2.50 20.54; H120 5.89 1.00 21.46; H121 5.62 -0.31 19.32; H122 6.03 0.85 17.17; H123 7.42 2.98 17.16; H124 8.33 3.84 19.30; H125 7.26 3.06 21.46; C126 10.57 1.02 19.49; C127 9.70 0.58 20.53; C128 8.96 -0.63 20.38; C129 9.08 -1.38 19.18; C130 9.90 -0.91 18.12; C131 10.67 0.28 18.29; H132 11.09 1.96 19.58; H133 9.59 1.17 21.44; H134 8.28 -0.94 21.16; H135 8.47 -2.26 19.03; H136 9.96 -1.46 17.19; H137 11.26 0.64 17.45", "the surface after the step": "Ti75 8.54 3.01 14.23; Ti80 6.09 1.43 14.24; Ti83 8.65 0.05 14.21; O95 7.77 1.49 15.34; Mo113 8.83 0.36 16.84; C126 9.71 1.67 18.35; C127 8.29 1.78 18.42; C128 7.48 0.62 18.60; C129 8.10 -0.67 18.63; C130 9.53 -0.79 18.62; C131 10.32 0.38 18.45; H132 10.33 2.56 18.30; H133 7.82 2.74 18.25; H134 6.40 0.69 18.56; H135 7.49 -1.56 18.71; H136 9.98 -1.77 18.61; H137 11.39 0.29 18.30"}, "notes_on_the_results": {"doubts": ["The relaxation of the arriving gas ran out of steps, with a largest force of 0.04 eV/Å."]}}, {"sort": "addition of the face's O–H to its C₆H₆ ligand and its Mo", "equation": "O–H* + Mo(C₆H₆)₂ → O–Mo(C₆H₆)(C₆H₆·H)*", "reacting_bonds": {"where_the_path's_search_began": "at an O atom bonded to three Ti, with the proton of a neighbour, an OH bonded to three Ti", "bonds_to_form": ["H94–C115", "Mo113–O95"], "bonds_to_break": ["O93–H94"], "bonds_free_to_break_or_stay": ["Mo113–C115"]}, "outcome": "Three saddles were found on the path. Another proposed path has a saddle 0.23 eV lower in r²SCAN+rVV10, but was passed over, as its product was poorer or its other stages higher or not found. The product has a lower form, which a learned potential found and DFT relaxed, and the way to it wasn't calculated. The reaction energy is that form's.", "doubts": ["Some of these results are doubtful; see the notes after them."], "values": [{"quantity": "barrier, from the bound molecule to the highest saddle", "eV": {"r²SCAN+rVV10": 1.96, "optB88-vdW": 1.82, "rev-vdW-DF2": 1.91, "RPBE": 2.39}, "agreement": "The slab's 3 methods with dispersion span 0.14 eV, or 7% of r²SCAN+rVV10's value."}, {"quantity": "energy of the highest saddle, from the reactants apart", "eV": {"r²SCAN+rVV10": 0.94, "optB88-vdW": 0.71, "rev-vdW-DF2": 1.02, "RPBE": 2.51}, "agreement": "The slab's 3 methods with dispersion agree on the sign, and span 0.31 eV, or 33% of r²SCAN+rVV10's value. RPBE, without dispersion, has the same sign as r²SCAN+rVV10."}, {"quantity": "reaction energy with all the products on the surface, from the reactants apart", "eV": {"r²SCAN+rVV10": 0.19, "optB88-vdW": -0.04, "rev-vdW-DF2": 0.35, "RPBE": 2.04}, "agreement": "The slab's 3 methods with dispersion disagree on the sign, and span 0.39 eV, or 205% of r²SCAN+rVV10's value. RPBE, without dispersion, has the same sign as r²SCAN+rVV10."}], "notes": ["Where two minima follow each other on the path, the saddle between them wasn't located. They can differ in conformation or in bonding."], "states": [{"state": "saddle 3", "is": "a saddle", "energy_eV": 0.94, "lengths_Å": {"H94–C115": 1.35, "Mo113–O95": 2.18, "O93–H94": 1.23, "Mo113–C115": 2.53}, "angles_deg": {"O93–H94–C115": 160, "Mo113–C115–H94": 111, "C115–Mo113–O95": 87}, "imaginary_wavenumber_per_cm": 1310, "bonded_neighbours_Å": {"O93": "H94 1.23, Ti82 2.02, Ti79 2.04, Ti83 2.07", "H94": "O93 1.23, C115 1.35", "O95": "Ti75 2.06, Ti80 2.06, Ti83 2.10, Mo113 2.18", "Mo113": "H122 2.15, 8 C at 2.16 to 2.53, O95 2.18", "C115": "H121 1.12, H94 1.35, C114 1.43, C116 1.46, Mo113 2.53"}, "bader_charges_e": {"O93": -1.26, "H94": 0.44, "O95": -1.33, "Mo113": 1.23, "C115": -0.21, "sum over the atoms from the gas": 0.36}, "work_function_eV": 3.34, "dipole_e_Å": 1.33, "other_bonds_since_the_reactants": "Mo113–H122 formed, and Mo113–C114, Mo113–C117, Mo113–C118 and Mo113–C119 parted"}, {"state": "the settled product", "bonded_neighbours_Å": {"O93": "Ti79 2.00, Ti83 2.01, Ti82 2.09, Mo113 2.52", "H94": "C115 1.11", "O95": "Ti83 2.01, Ti75 2.04, Ti80 2.05, Mo113 2.20", "Mo113": "C131 2.20, C126 2.20, C128 2.23, C129 2.24, C116 2.26, C130 2.31, C127 2.32, O95 2.20, O99 2.52, O93 2.52", "C115": "H121 1.10, H94 1.11, C114 1.50, C116 1.52"}, "bader_charges_e": {"O93": -1.28, "H94": -0.01, "O95": -1.29, "Mo113": 1.45, "C115": 0.05}, "work_function_eV": 3.59, "dipole_e_Å": 1.2}], "notes_on_the_results": {"doubts": ["A lower electronic state turned up at intermediate 3, and was relaxed there. The path itself was followed in a higher one.", "Another proposed path, which might be lower, came to nothing in DFT. The path has a hump, at which no saddle was found.", "The relaxation of the arriving gas ran out of steps, with a largest force of 0.04 eV/Å."]}}], "other_sorts_that_were_searched": [{"sort": "scission of one of its C–H bonds", "equation": "Mo(C₆H₆)₂ → C₁₂H₁₁Mo* + H*, by C–H scission", "outcome": "The potential ranked it behind those above, so DFT didn't follow it."}], "rates": {"about": "Rates are by transition-state theory, from each named method's energies on r²SCAN+rVV10's structures, with a value for each temperature. The spread is the range of the methods' logarithms. rev-vdW-DF2 and optB88-vdW are close kin, so their agreement shows little. Gases are ideal, with their translation, rigid rotation, symmetry number and spin. Calculated vibrations are r²SCAN+rVV10's harmonic ones, of the whole molecule and of the surface's light atoms that it engages. A small imaginary one counts as real, and any under 50 cm⁻¹ is raised to that. Estimated vibrations come from a rule of ours, which turns a gas's rigid motions into soft vibrations and is fitted to calculated ones, so their prefactors are only typical ones. On 919 calculated states, most of them outside that fit, it misses the free energy's thermal part by 12% on average (about 13-fold in a rate at 280 °C), and by far more with bulky ligands, so it's shifted to match a like calculated state where there is one. Every site is taken to cover 0.2 nm², to match the calculated one, to ignore its neighbours and to trap each molecule that strikes it while it's empty. Desorption follows from that by detailed balance. “At once” marks a constant over kT/h, about 10¹³ s⁻¹, where this theory fails and no spread is given. A reaction's rate is how fast an unreacted site is converted for good, if that were its only reaction. A product can fall back until its by-product leaves, or until a further step uses it up, which is assumed to take a second. Only the time that a site spends unreacted is counted, so a rate can exceed that step's. The rate includes the wait for a molecule, so it can't exceed the collisions, and methods that all reach that limit may still differ on the barrier. Tunnelling, other conformers and a weakly bound molecule's free gliding are left out, so the spread isn't the whole error. These are single steps on an ideal face, and not rates of growth.", "celsius": [150, 250, 350, 450], "gas_pressure_Pa": 10, "log10_collisions_with_a_site_per_second": [4.2, 4.2, 4.1, 4.1], "the_whole_molecule": {"vibrations": "calculated", "entropy_of_adsorption_J_per_mol_K_at_250_C_and_1_bar": -165, "desorption": {"log10_prefactor_per_second_at_250_C": 16.6, "arrhenius_activation_energy_eV_at_250_C": {"r²SCAN+rVV10": 0.88, "rev-vdW-DF2": 0.76, "optB88-vdW": 0.98}, "log10_rate_constant_per_second": {"r²SCAN+rVV10": [6.0, 8.0, 9.4, 10.4], "rev-vdW-DF2": [7.5, 9.2, 10.4, 11.2], "optB88-vdW": [4.9, 7.1, 8.6, 9.7], "spread": [2.6, 2.1, 1.8, 1.5]}}, "log10_share_of_sites_taken_if_it_did_not_react": {"r²SCAN+rVV10": [-1.8, -3.9, -5.3, -6.3], "rev-vdW-DF2": [-3.3, -5.1, -6.3, -7.1], "optB88-vdW": [-0.8, -3.0, -4.5, -5.6], "spread": [2.5, 2.1, 1.8, 1.5]}}, "reactions": [{"equation": "Mo(C₆H₆)₂ → Mo(C₆H₆)* + C₆H₆", "vibrations": "calculated", "over_its_transition_state_from_the_bound_molecule": {"log10_prefactor_per_second_at_250_C": 13.5, "arrhenius_activation_energy_eV_at_250_C": {"r²SCAN+rVV10": 1.75, "rev-vdW-DF2": 1.71, "optB88-vdW": 1.63}, "log10_rate_constant_per_second": {"r²SCAN+rVV10": [-7.3, -3.3, -0.6, 1.3], "rev-vdW-DF2": [-6.9, -3.0, -0.3, 1.6], "optB88-vdW": [-6.0, -2.3, 0.3, 2.1], "spread": [1.3, 1.0, 0.9, 0.8]}}, "log10_reverse_rate_constant_per_second": {"r²SCAN+rVV10": [-0.1, 2.3, 3.9, 5.1], "rev-vdW-DF2": [-0.3, 2.2, 3.8, 5.0], "optB88-vdW": [-1.0, 1.5, 3.3, 4.6], "spread": [0.9, 0.8, 0.6, 0.5]}, "desorption_of_its_by_product": {"log10_prefactor_per_second_at_250_C": 15.8, "arrhenius_activation_energy_eV_at_250_C": {"r²SCAN+rVV10": 0.35, "optB88-vdW": 0.45}, "log10_rate_constant_per_second": {"r²SCAN+rVV10": [11.6, 12.4, 12.9, "at once"], "rev-vdW-DF2": [12.4, "at once", "at once", "at once"], "optB88-vdW": [10.4, 11.5, 12.1, 12.6], "spread": [2.0, null, null, null]}}, "log10_chance_that_a_colliding_molecule_reacts_before_it_leaves": {"r²SCAN+rVV10": [-13.3, -11.4, -10.0, -9.0], "rev-vdW-DF2": [-14.3, -12.2, -10.7, -9.6], "optB88-vdW": [-10.9, -9.4, -8.4, -7.6], "spread": [3.4, 2.8, 2.3, 2.0]}, "log10_rate_per_site_per_second_if_it_were_the_only_reaction": {"r²SCAN+rVV10": [-9.1, -7.2, -5.9, -4.9], "rev-vdW-DF2": [-10.1, -8.1, -6.6, -5.5], "optB88-vdW": [-6.7, -5.2, -4.2, -3.5], "spread": [3.4, 2.9, 2.4, 2.0]}}, {"equation": "O–H* + Mo(C₆H₆)₂ → O–Mo(C₆H₆)(C₆H₆·H)*", "note": "By r²SCAN+rVV10 at 150 °C its product mostly falls back, so its rate rests on the assumed further step, and would be higher if that is quicker.", "vibrations": "calculated and estimated", "over_its_transition_state_from_the_bound_molecule": {"log10_prefactor_per_second_at_250_C": 13.5, "log10_rate_constant_per_second": {"r²SCAN+rVV10": [-8.8, -4.6, -1.7, 0.4], "rev-vdW-DF2": [-8.3, -4.1, -1.3, 0.8], "optB88-vdW": [-7.1, -3.2, -0.5, 1.4], "spread": [1.7, 1.4, 1.2, 1.0]}}, "log10_rate_per_site_per_second_if_it_were_the_only_reaction": {"r²SCAN+rVV10": [-14.9, -14.4, -14.0, -13.7], "rev-vdW-DF2": [-16.7, -15.9, -15.3, -14.8], "optB88-vdW": [-12.2, -12.1, -12.1, -12.1], "spread": [4.5, 3.8, 3.2, 2.7]}}]}, "notes_on_the_results": {"doubts": ["The relaxation of the free molecule ran out of steps, with a largest force of 0.04 eV/Å."]}, "run_times": ["placing of the adsorbate's starts, by geometry alone: 6 s on 4 vCPUs (Intel Xeon).", "relaxations with a learned potential, and not DFT, 2 runs (137 atoms): 3 to 43 s each on one shared H100.", "anneals by molecular dynamics, and relaxations with a learned potential, and not DFT, 3 runs (125 to 137 atoms): 18 to 71 s each on one shared H100.", "search for poses with the learned potential PET-MAD-S 1.6.0 and D3 (137 atoms): 1,105 s on 16 vCPUs (AMD EPYC).", "r²SCAN+rVV10 relaxation, with the learned potential PET-MAD choosing the steps, 15 runs (112 to 137 atoms): 152 to 1,373 s each on 16 vCPUs (AMD EPYC, Intel Xeon).", "r²SCAN+rVV10 single point, with a search for lower electronic states, 30 runs (112 to 137 atoms): 507 to 5,792 s each on 16 vCPUs (AMD EPYC, Intel Xeon).", "r²SCAN+rVV10 relaxation of a molecule in the DFT code, with the learned potential PET-MAD choosing the steps, 3 runs (12 to 25 atoms): 32 to 354 s each on 8 vCPUs (AMD EPYC, Intel Xeon).", "r²SCAN+rVV10 single point of a molecule in the DFT code, with a search for lower electronic states, 2 runs (12 to 25 atoms): 53 to 70 s each on 8 vCPUs (AMD EPYC, Intel Xeon).", "search for the step's paths with the learned potential PET-MAD and D3(BJ), 3 runs (137 atoms): 3,299 to 11,526 s each on 32 vCPUs (AMD EPYC, Intel Xeon).", "r²SCAN+rVV10 search for saddles and their ends in the DFT code, with the learned potential PET-MAD choosing the steps, 4 runs (137 atoms): 4,581 to 56,693 s each on 32 vCPUs (Intel Xeon).", "r²SCAN+rVV10 search for saddles and their ends in the DFT code, with the learned potential PET-MAD choosing the steps, 4 runs (137 atoms): 11,643 to 24,062 s each on 16 vCPUs (Intel Xeon).", "r²SCAN+rVV10 relaxation, with the learned potential PET-MAD choosing the steps, 2 runs (137 atoms): 710 to 1,188 s each on 32 vCPUs (AMD EPYC, Intel Xeon).", "r²SCAN+rVV10 single point, with a search for lower electronic states, 11 runs (137 atoms): 305 to 1,086 s each on 32 vCPUs (AMD EPYC, Intel Xeon).", "rev-vdW-DF2 single point, with a search for lower electronic states, 3 runs (112 to 137 atoms): 263 to 752 s each on 16 vCPUs (AMD EPYC).", "optB88-vdW single point, with a search for lower electronic states, 3 runs (112 to 137 atoms): 258 to 790 s each on 16 vCPUs (AMD EPYC, Intel Xeon).", "RPBE single point, with a search for lower electronic states, 3 runs (112 to 137 atoms): 255 to 746 s each on 16 vCPUs (AMD EPYC, Intel Xeon).", "rev-vdW-DF2 single point of a molecule in the DFT code, with a search for lower electronic states, 2 runs (12 to 25 atoms): 18 to 34 s each on 8 vCPUs (AMD EPYC, Intel Xeon).", "optB88-vdW single point of a molecule in the DFT code, with a search for lower electronic states, 2 runs (12 to 25 atoms): 18 to 50 s each on 8 vCPUs (AMD EPYC).", "RPBE single point of a molecule in the DFT code, with a search for lower electronic states, 2 runs (12 to 25 atoms): 9 to 40 s each on 8 vCPUs (AMD EPYC, Intel Xeon).", "rev-vdW-DF2 single points on 5 structures in the DFT code, with a search for lower electronic states (137 atoms): 6,115 s on 16 vCPUs (Intel Xeon).", "optB88-vdW single points on 5 structures in the DFT code, with a search for lower electronic states (137 atoms): 3,898 s on 16 vCPUs (Intel Xeon).", "RPBE single points on 5 structures in the DFT code, with a search for lower electronic states (137 atoms): 2,959 s on 16 vCPUs (Intel Xeon).", "rev-vdW-DF2 single points on 7 structures in the DFT code, with a search for lower electronic states (137 atoms): 2,328 s on 32 vCPUs (AMD EPYC).", "optB88-vdW single points on 7 structures in the DFT code, with a search for lower electronic states (137 atoms): 1,611 s on 32 vCPUs (AMD EPYC).", "RPBE single points on 7 structures in the DFT code, with a search for lower electronic states (137 atoms): 1,909 s on 32 vCPUs (AMD EPYC).", "r²SCAN+rVV10 force constants by finite differences in the DFT code, 17 runs (112 to 137 atoms): 566 to 3,164 s each on 16 vCPUs (AMD EPYC, Intel Xeon).", "r²SCAN+rVV10 force constants by finite differences in the DFT code, 2 runs (12 to 25 atoms): 297 to 1,203 s each on 8 vCPUs (AMD EPYC).", "r²SCAN+rVV10 force constants by finite differences in the DFT code, 5 runs (137 atoms): 2,062 to 3,566 s each on 32 vCPUs (AMD EPYC, Intel Xeon)."]}